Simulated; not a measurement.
{"formula": "BaGeWO6", "space_group": "P-31c", "property": "orbital make-up of the electronic states", "method": {"name": "r²SCAN, with Löwdin's projections of the states", "program": "our DFT code", "known_error": "In our tests on 61 crystals, our DFT code and VASP agreed within 0.05 eV on a centre and 1 point on a share nine times in ten, but another choice of orbitals often changes a share by 10 to 60% of itself, and typically moves a centre by 0.1 eV, or by 0.3 for an early metal's d and 0.7 for a metal's p."}, "notes": ["Our DFT code projects the states on free atoms' orbitals, made orthogonal by Löwdin's method, and our own script averages over energy, so counts and shares are approximate.", "A shell's centre is the mean energy of the middle 80% of its filled states, over all its element's atoms, and its marks are the means around their 10% and 90% points. Its count includes its share of the bonds, so a formally empty shell has one too.", "What a shell has below the lowest energy that is counted, as in the 2s bands of N, O and F, is left out, so its count can be short.", "Energies are from the valence-band top, and states are counted down to −12 eV, or −17 for Ba 5p and Ge 4s. A shell may have gaps between its marks, so its centre is a mean and needn't be a level. Weight in a distant band can pull a mark far out, and the centre too.", "The shares of the highest filled and the lowest empty state are means over any states that are degenerate with them. Those within 0.3 eV can differ, since a flatter band nearby can outweigh that state.", "The rest of the states lies in shells that aren't named, such as most elements' outer s, or in no orbital, as between the atoms. Most metals' empty p shells aren't projected on, so their neighbours' counts and shares take in part of that weight.", "The empty d shell of Ba is projected on for the shares, and not for the counts.", "The d shell of Ba is wide enough to take in part of the neighbours' states, so its weight in the filled states can be too high.", "These states are calculated without spin–orbit coupling, which would split Ba 5p and W 5d.", "The remaining notes are on the crystal's structure and ground state.", "The gap in r²SCAN is typically 20 to 30% too narrow, by our tests."], "structure": {"cell": {"a": 5.139, "c": 11.452}, "sites": [["Ba", "2b", 0, 0, 0], ["Ge", "2c", "1/3", "2/3", 0.25], ["W", "2d", "2/3", "1/3", 0.25], ["O", "12i", 0.0031, 0.3982, 0.1556]], "relaxed_in": "r²SCAN", "starting_structure": "a calculated one from the Alexandria database"}, "values": {"filled_shells": {"Ba 5p": {"electrons_per_atom": 5.9, "centre_eV": -9.87, "lower_mark_eV": -10.0, "upper_mark_eV": -8.8}, "Ge 4s": {"electrons_per_atom": 0.6, "centre_eV": -6.8, "lower_mark_eV": -7.3, "upper_mark_eV": -3.9}, "Ge 4p": {"electrons_per_atom": 0.9, "centre_eV": -4.23, "lower_mark_eV": -5.2, "upper_mark_eV": -1.8}, "W 5d": {"electrons_per_atom": 3.0, "centre_eV": -3.91, "lower_mark_eV": -5.5, "upper_mark_eV": -1.8}, "O 2p": {"electrons_per_atom": 5.0, "centre_eV": -2.07, "lower_mark_eV": -5.1, "upper_mark_eV": -0.4}}, "shares_within_0.3_eV_of_the_valence_band_top_percent": {"O 2p": 95, "Ba 5d": 1, "the rest": 3}, "shares_within_0.3_eV_of_the_conduction_band_bottom_percent": {"W 5d": 59, "O 2p": 19, "Ge 4s": 13, "Ba 5d": 2, "the rest": 5}, "shares_of_the_highest_filled_state_percent": {"O 2p": 95, "the rest": 5}, "shares_of_the_lowest_empty_state_percent": {"W 5d": 61, "Ge 4s": 14, "O 2p": 14, "Ba 5d": 5, "the rest": 5}}, "ground_state": {"method": "r²SCAN", "program": "our DFT code", "energy_above_hull_meV_per_atom": 82, "magnetic_order": "none"}, "notes_on_the_results": {"notes": ["The highest energy at which Ba 5p holds most of the states is −9.68 eV, and the next band begins 2.20 eV above that."]}, "run_times": {"this_property": ["Our DFT code, r²SCAN single point with density of states, 2 runs (18 atoms, 108 k-points, 845-point k-mesh for the density of states): 17 to 18 s each on 16 vCPUs (AMD EPYC).", "Of these, the runs added for the analysis of the shells (methods run: r²SCAN) used 4.5 vCPU-minutes.", "Of these, the runs added for the analysis of the band edges (methods run: r²SCAN) used 4.8 vCPU-minutes.", "A calculation may also rest on runs that weren't added for it."]}}